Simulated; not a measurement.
{"formula": "YbPO4", "space_group": "I4_1/amd", "property": "a calculation that gave no result", "of": "the optical frequencies, with the atoms that move in each", "method": {"name": "lattice dynamics at Γ, starting from the crystal as relaxed in SCAN", "program": "VASP 6.6.1", "in_general": "The harmonic frequencies at the zone centre of the primitive cell are calculated in the ground state's own method and magnetic order, for a metal or an insulator. They leave out the longitudinal shift, anharmonicity and the rest of the zone, so they can't show that a crystal is stable. Against 15 or more crystals' measurements, r²SCAN's and HSE06's highest frequency was typically 2 or 3% off, more if soft. Our DFT code gives the force constants, or VASP the forces on displaced atoms, from which our own scripts take them. The scripts impose the crystal's symmetry and the acoustic sum rule, and find the modes."}, "notes": ["Its times may leave out other runs that it had begun."], "structure": {"origin_choice": 2, "cell": {"a": 6.795, "c": 5.952}, "sites": [["Yb", "4a", 0, 0.75, 0.125], ["P", "4b", 0, 0.25, 0.375], ["O", "16h", 0, 0.0735, 0.2135]], "relaxed_in": "SCAN", "starting_structure": "a measured one from the Crystallography Open Database"}, "notes_on_the_results": {"notes": ["The electrons did not reach self-consistency in VASP."]}, "run_times": {"this_calculation": ["VASP, SCAN forces in one displaced cell for Γ phonons, 4 runs (12 atoms, 192 k-points, spin-polarised): 2.7 to 3.3 h each on 16 vCPUs, summing to 12 h.", "VASP, SCAN forces in one displaced cell for Γ phonons, with its SCF unconverged (12 atoms, 192 k-points, spin-polarised): 3.6 h on 16 vCPUs (AMD EPYC).", "Together these used 256 vCPU-hours."]}}